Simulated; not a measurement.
{"formula": "Cs3Yb(SO4)3", "space_group": "Cc", "property": "orbital make-up of the electronic states", "method": {"name": "r²SCAN, with Löwdin's projections of the states", "program": "our DFT code", "known_error": "In our tests on 61 crystals, our DFT code and VASP agreed within 0.05 eV on a centre and 1 point on a share nine times in ten, but another choice of orbitals often changes a share by 10 to 60% of itself, and typically moves a centre by 0.1 eV, or by 0.3 for an early metal's d and 0.7 for a metal's p."}, "notes": ["Our DFT code projects the states on free atoms' orbitals, made orthogonal by Löwdin's method, and our own script averages over energy, so counts and shares are approximate.", "A shell's centre is the mean energy of the middle 80% of its filled states, over all its element's atoms, and its marks are the means around their 10% and 90% points. Its count includes its share of the bonds, so a formally empty shell has one too.", "What a shell has below the lowest energy that is counted, as in the 2s bands of N, O and F, is left out, so its count can be short.", "Energies are from the valence-band top, and states are counted down to −12 eV, or −17 for Cs 5p. A shell may have gaps between its marks, so its centre is a mean and needn't be a level. Weight in a distant band can pull a mark far out, and the centre too.", "The shares of the highest filled and the lowest empty state are means over any states that are degenerate with them. Those within 0.3 eV can differ, since a flatter band nearby can outweigh that state.", "The rest of the states lies in shells that aren't named, such as most elements' outer s, or in no orbital, as between the atoms. Most metals' empty p shells aren't projected on, so their neighbours' counts and shares take in part of that weight.", "The empty d shell of Cs isn't projected on, so the other atoms' shares take in part of that weight.", "The d shell of Yb is wide enough to take in part of the neighbours' states, so its weight in the filled states can be too high.", "These states are calculated without spin–orbit coupling, which would split Cs 5p and Yb 4f.", "The remaining notes are on the crystal's structure and ground state.", "r²SCAN binds trivalent Yb too weakly, by about 0.6 eV for each Yb atom beyond its usual error, and divalent YbCl₂ by 0.4, in our tests against measurement. It also puts Yb's filled 4f levels too high, which narrows the gap of a compound of divalent Yb or closes it.", "Beside the open 4f shell of trivalent Ce, Eu or Yb, the gap in r²SCAN usually opens at the 4f levels, and was 4 to 8 times too narrow in our tests on five oxides.", "With spin–orbit coupling a gap in r²SCAN is usually too narrow, so it needn't be nearer the real one than the gap without.", "r²SCAN can choose the wrong magnetic order, or give one to a crystal that really has none."], "caution": "The crystal's structure or ground state is in some doubt; see the notes after the results.", "values": {"filled_shells": {"Cs 5p": {"electrons_per_atom": 6.0, "centre_eV": -5.88, "lower_mark_eV": -6.5, "upper_mark_eV": -5.0}, "Yb 5d": {"electrons_per_atom": 1.2, "centre_eV": -4.33, "lower_mark_eV": -8.7, "upper_mark_eV": -1.1}, "Yb 4f": {"electrons_per_atom": 13.0, "centre_eV": -1.26, "lower_mark_eV": -2.3, "upper_mark_eV": -0.3}, "S 3p": {"electrons_per_atom": 1.2, "centre_eV": -5.93, "lower_mark_eV": -6.8, "upper_mark_eV": -3.7}, "O 2p": {"electrons_per_atom": 4.9, "centre_eV": -2.62, "lower_mark_eV": -6.6, "upper_mark_eV": -0.2}}, "shares_within_0.3_eV_of_the_valence_band_top_percent": {"O 2p": 84, "Yb 4f": 14, "the rest": 1}, "shares_within_0.3_eV_of_the_conduction_band_bottom_percent": {"Yb 4f": 91, "O 2p": 8, "the rest": 1}, "shares_of_the_highest_filled_state_percent": {"O 2p": 58, "Yb 4f": 41, "the rest": 1}, "shares_of_the_lowest_empty_state_percent": {"Yb 4f": 91, "O 2p": 8, "the rest": 1}}, "structure": {"cell": {"a": 11.281, "b": 16.191, "c": 9.538, "beta": 124.26}, "sites": [["Cs", "4a", 0, 0.0674, 0], ["Cs", "4a", 0.0869, 0.2364, 0.3932], ["Cs", "4a", 0.2842, 0.3047, 0.0227], ["Yb", "4a", 0.4546, 0.0006, 0.1895], ["S", "4a", 0.2173, 0.4416, 0.6044], ["S", "4a", 0.2396, 0.1023, 0.7931], ["S", "4a", 0.41, 0.1597, 0.4043], ["O", "4a", 0.083, 0.1088, 0.6927], ["O", "4a", 0.109, 0.4269, 0.4184], ["O", "4a", 0.1352, 0.4559, 0.6828], ["O", "4a", 0.2611, 0.1705, 0.2613], ["O", "4a", 0.2799, 0.0355, 0.718], ["O", "4a", 0.2921, 0.0756, 0.9696], ["O", "4a", 0.3037, 0.4857, 0.1285], ["O", "4a", 0.3049, 0.3672, 0.6784], ["O", "4a", 0.3076, 0.1801, 0.7985], ["O", "4a", 0.4143, 0.1133, 0.5432], ["O", "4a", 0.4844, 0.2386, 0.4705], ["O", "4a", 0.4895, 0.1089, 0.3509]], "relaxed_in": "r²SCAN", "starting_structure": "a calculated one from the Materials Project"}, "ground_state": {"method": "r²SCAN", "program": "our DFT code", "energy_above_hull_meV_per_atom": 0, "magnetic_order": "antiferromagnetic", "kind_of_order_is_decided_in_this_method": false}, "notes_on_the_results": {"notes": ["The highest energy at which Cs 5p holds most of the states is −5.69 eV, with no empty range between that and the next filled states.", "The remaining notes are on the crystal's structure and ground state.", "The crystal's relaxation began in space group R3c with 38 atoms in the primitive cell, and didn't keep that symmetry.", "The magnetic order is undecided, since the lowest states are too close to rank with confidence.", "The gap depends on the order: in r²SCAN and on the same k-points, another state, with a net moment of 1.0 μB per formula unit, has a gap that is 0.06 eV narrower.", "The ground state's band edges weren't searched for again with spin–orbit coupling, so its gap with that may be too wide."]}, "run_times": {"this_property": ["Our DFT code, r²SCAN single point with density of states, with its SCF unconverged (38 atoms, 4×4×4 k-mesh, 7×7×7 k-mesh for the density of states, spin-polarised): 18 min on 16 vCPUs (AMD EPYC).", "Our DFT code, r²SCAN single point with density of states (38 atoms, 4×4×4 k-mesh, 7×7×7 k-mesh for the density of states, spin-polarised): 22 min on 32 vCPUs (AMD EPYC).", "Our DFT code, r²SCAN single point with density of states (38 atoms, 6×6×6 k-mesh, 7×7×7 k-mesh for the density of states, spin-polarised): 61 min on 16 vCPUs (AMD EPYC).", "Together these used 33 vCPU-hours."]}}